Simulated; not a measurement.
{"fragment": "RhF6", "formula": "RhF6", "covered_by": "H*, 10 in the cell, or 9.9 a nm²", "face": "Rh(111)", "about": "Part of a network of reactions for the thermal atomic layer deposition of Rh on itself. The slab was cut from the crystal at rev-vdW-DF2's lattice (a = 3.811 Å), and is 6.6 Å thick, with its lowest 50% of atoms held. In rev-vdW-DF2's tests of this slab with Cl, CO and an adatom, a finer k-mesh than the energies' moved an energy of adsorption by up to 0.01 eV (0.6%), a wider cell (where the site was the same) by 0.04 eV (2.1%), and more held layers by 0.06 eV (3.0%), where the percentages are of those energies' mean size. The clean slab has no moment in rev-vdW-DF2, but r²SCAN+rVV10 has a magnetic state that is 3 meV an atom lower, which isn't used.", "method": "Plane-wave PAW DFT in our DFT code. rev-vdW-DF2 made the structures and vibrations, from starts that learned potentials proposed, and r²SCAN+rVV10, optB88-vdW and RPBE are single points on those structures. optB88-vdW is close kin to rev-vdW-DF2, so their agreement shows little. RPBE has no dispersion, so it binds large fragments too weakly, to the slab and to each other. A star marks what is adsorbed. Energies are electronic, with no zero-point energy unless they say so. PET-MAD ran with D3 dispersion. The slab is Rh64, with its lowest 32 atoms held, in a cell of 1.01 nm² by 25 Å, with a dipole correction. Its k-mesh is 2×2 shifted for structures and 3×3 shifted for energies, which are extrapolated from a Gaussian smearing of 0.2 eV. Each energy had a search for lower electronic states. rev-vdW-DF2's also tested for a magnet, and the other methods have spin only where it found one. In a bond or a structure the slab's atoms are marked (s) and the layer's (l), and z is from the slab's highest atom under the layer alone. Atoms count as bonded within 1.22 times the sum of their covalent radii plus 0.1 Å, and hollows of different stacking aren't told apart. Wavenumbers are with the slab held still, so by the reduced mass the stretch of a bond to one of its atoms is too low, by up to about half where that atom is much the lighter. The layer is held still too, so the stretch of a heavy atom's bond to one of its light atoms can be several times too low. The layer's copies are spectators, and whatever the equation names is added to them. Every structure has that same count, which stay whole on the slab but are arranged anew, and its energy is taken against the layer alone, as its own search arranged it, which needn't be the lowest way. What is added can squeeze the spectators into the rest of a small cell, which can cost more than on a wide face at this coverage. Only a metal atom that is added, bare or in a complex, may bond to spectators, and not if one of its ligands is their like. Any other bond to one counts as another species, and so as another step. Whether such a layer would form, or last at a process's temperature, isn't tested here.", "the_layer_alone_in_rev-vdW-DF2": {"copies_by_their_bonds": {"H to 3 Rh": 10}}, "known_errors": ["Against 9 binding energies of H, O and small molecules on Ru, Rh and Ir, derived from measurements, the mean absolute error was 0.33 eV (29% of the mean size) in rev-vdW-DF2, 0.49 (43%) in r²SCAN+rVV10, 0.33 (29%) in optB88-vdW and 0.29 (25%) in RPBE. In rev-vdW-DF2, all of them were too strong. RPBE's error is mostly that of NH₃ and two alkanes, which it binds too weakly or not at all. In rev-vdW-DF2, 7 differences between them of over 0.2 eV (0.61 on average) were 25% off, and 100% had the right sign. So rev-vdW-DF2 missed our pass mark (0.2 eV and 25%, with differences under 50% off and 85% right in sign). Trends between faces are barely tested. No measured case had a halogen, a precursor or a large ligand, or was on Mo or a compound.", "In all 26 whole reactions that were checked against tabulated enthalpies (of metal halides, carbonyls and RuO₄), all four methods put the way from the gaseous precursor to the film too far uphill, by a mean 1.6 to 1.9 eV a molecule (47% to 57% of the mean size). Their spread doesn't show this error, and how it's shared among the steps is unknown.", "That check is of clean faces. Among spectators only two values were checked, water's binding among O on Ru and CO's barrier to burning among O on Rh (with 0.44 of a layer, against the measured 0.5), and the mean absolute error was 0.18 eV (20% of the mean size) in rev-vdW-DF2, 0.33 (37%) in r²SCAN+rVV10, 0.18 (21%) in optB88-vdW and 0.27 (30%) in RPBE. These are too few for a pass.", "A lower arrangement may exist. A fragment that is no step's reactant has seldom had such a start.", "Of 161 random states and tops on covered faces, a search twice as long from another seed found one lower by over 0.1 eV for 29 (18%), by 1.12 eV at most, and only a higher one for 25. It found one for 1 of the 2 that had none.", "In 14 random cases with no spin in the narrower cells, VASP's r²SCAN+rVV10 gave the saddles' heights over their two ends within 0.008 eV of this program's on average (1.0% of their mean size), and 0.04 eV at worst."], "search": "The learned potential PET-MAD relaxed 56 starts, and then 48 changes to the lowest. The starts brought the free molecule down onto the layer or into a hole in it, or took its poses from the clean face, so a lower form may lie behind a barrier. Another learned potential relaxed the lowest again. DFT relaxed 5 of the proposed structures.", "reaction": "RhF6(g) → RhF6*", "its_energy_eV": {"covered": {"rev-vdW-DF2": -3.93, "r²SCAN+rVV10": -4.51, "optB88-vdW": -4.16, "RPBE": -2.81, "range": "1.70 eV, 44% of their mean size (0.58 eV without RPBE)", "signs": "agree"}, "clean": {"rev-vdW-DF2": -4.08, "r²SCAN+rVV10": -4.72, "optB88-vdW": -4.31, "RPBE": -3.06}}, "rise_from_the_clean_face_eV": {"rev-vdW-DF2": 0.15, "r²SCAN+rVV10": 0.22, "optB88-vdW": 0.14, "RPBE": 0.25, "range": "0.11 eV, 58% of their mean size (0.08 eV without RPBE)", "signs": "agree"}, "entrance": "PET-MAD pressed the molecule through the layer onto the slab and lifted it off in several ways, and DFT relaxed only the highest point of the lowest one or two, with the height of its centre held and springs that keep its bonds from stretching far, which can raise it. A point whose layer then moved by over 0.8 Å is passed over, so the easiest way in may be lower. It lay 2.3 Å from the slab, and at -1.68 eV against the free molecule in rev-vdW-DF2. So no clear barrier over the gas was seen, but the potential may hide one further in. In rev-vdW-DF2 it takes 1.2 eV/Å to hold it there, so it's on a steep slope, and the top lies elsewhere.", "in_rev-vdW-DF2": {"bonded": "F to 1 Rh (×3)", "bonded_on_the_clean_face": "F to 1 Rh (×3)", "bonds_to_the_slab_Å": {"F2–Rh(s)": [2.08], "F5–Rh(s)": [2.08], "F7–Rh(s)": [2.08]}, "own_bonds_Å": {"Rh1–F2": 2.01, "Rh1–F3": 1.86, "Rh1–F4": 1.86, "Rh1–F5": 2.01, "Rh1–F6": 1.86, "Rh1–F7": 2.01}, "bader_charge_e": -1.26, "bader_charges_e": {"Rh1": 1.91, "F2": -0.59, "F3": -0.47, "F4": -0.47, "F5": -0.59, "F6": -0.47, "F7": -0.59}, "work_function_eV": {"the_layer_alone": 5.47, "with_it": 7.62}, "moment_of_the_cell_μB": 1.11, "wavenumbers_cm-1": "40 41 53 102 103 103 180 189 189 205 206 248 314 336 336 420 421 432 609 609 634", "to_the_nearest_spectators_Å": ["F7–H(l) 3.22", "F5–H(l) 3.22", "F5–H(l) 3.23"], "structure_Å": "Rh1 0.00 0.00 3.19; F2 1.41 -0.81 2.02; F3 0.00 -1.56 4.21; F4 1.35 0.78 4.21; F5 -1.41 -0.82 2.02; F6 -1.35 0.78 4.21; F7 0.00 1.63 2.02; Rh(s) 1.37 -0.79 -0.06; Rh(s) -1.34 -0.79 -0.06; Rh(s) 0.01 1.55 -0.06; H(l) -2.66 3.09 0.94; H(l) -4.01 0.76 0.94; H(l) -1.34 -3.87 0.95"}, "notes_on_the_results": {"doubts": ["RhF6* has a moment, but r²SCAN+rVV10 would make the whole slab a magnet. So that method ran without spin, and its energy includes rev-vdW-DF2's change with spin, of -0.07 eV.", "RhF6* on the clean face has a moment, but r²SCAN+rVV10 would make the whole slab a magnet. So that method ran without spin, and its energy includes rev-vdW-DF2's change with spin, of -0.07 eV."]}, "run_times": ["a search for a fragment's layers with the learned potential PET-MAD (88 atoms): 686 s on 16 vCPUs (AMD EPYC).", "anneals by molecular dynamics, and relaxations with a learned potential, and not DFT (74 atoms): 103 s on one shared H100.", "relaxations with a learned potential, and not DFT, 2 runs (74 to 81 atoms): 1 to 2 s each on one shared H100.", "rev-vdW-DF2 relaxation of a slab in our DFT code, 9 runs (74 to 81 atoms): 26 to 363 s each on 16 vCPUs (AMD EPYC, Intel Xeon).", "rev-vdW-DF2 single point on a slab in our DFT code, with a search for lower electronic states, 7 runs (74 to 81 atoms): 24 to 1,166 s each on 16 vCPUs (AMD EPYC, Intel Xeon).", "a search for a fragment's poses with the learned potential PET-MAD (71 atoms): 843 s on 16 vCPUs (AMD EPYC).", "a search for a fragment's poses among spectators with the learned potential PET-MAD (81 atoms): 592 s on 16 vCPUs (AMD EPYC).", "r²SCAN+rVV10 single point on a slab in our DFT code, with a search for lower electronic states, 3 runs (74 to 81 atoms): 272 to 393 s each on 16 vCPUs (Intel Xeon).", "optB88-vdW single point on a slab in our DFT code, with a search for lower electronic states, 3 runs (74 to 81 atoms): 91 to 446 s each on 16 vCPUs (AMD EPYC, Intel Xeon).", "RPBE single point on a slab in our DFT code, with a search for lower electronic states, 3 runs (74 to 81 atoms): 86 to 546 s each on 16 vCPUs (AMD EPYC, Intel Xeon).", "rev-vdW-DF2 force constants of an adsorbate by finite differences in our DFT code, 2 runs (81 atoms): 413 to 690 s each on 16 vCPUs (AMD EPYC).", "rev-vdW-DF2 relaxation with a molecule's height held in our DFT code, with the learned potential PET-MAD choosing the steps, 2 runs (81 atoms): 360 to 481 s each on 16 vCPUs (Intel Xeon)."]}